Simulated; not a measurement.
{"formula": "YPtSb", "space_group": "F-43m", "property": "vacancy", "of": {"defect": "Sb vacancy", "ends_as": "Pt on Sb's site beside a vacancy of Pt", "charge": 0}, "method": {"name": "r²SCAN supercell, relaxed in a fixed cell", "program": "dft", "known_error": "In 25 pure metals the vacancy's energy was 0.3 eV from the measured one on average and up to 1.1 eV off, and five vacancies other than O's in compounds with a gap were 0.2 to 1.1 eV too low; no alloy or metallic compound was checked, and of magnetic compounds only two oxides, whose O vacancies were 0.3 and 0.9 eV too high."}, "notes": ["It is in a supercell of 60 atoms that repeats every 12.3 Å.", "In the compound the chemical potential of Sb is at most its element's, and wherever it is lower, the vacancy costs less by as much.", "This functional tends to spread holes that may really be localised, with a distortion and a deep level, and no starting structure was made to localise a single one.", "Only the neutral defect was calculated, though in a crystal with a gap a charged one may cost less.", "The values leave out spin–orbit coupling.", "The remaining notes are on the crystal's structure and ground state.", "The ground state's two gaps alone don't show whether spin–orbit coupling has inverted the bands.", "With spin–orbit coupling a gap in r²SCAN is usually too narrow, unless the bands are inverted, so it needn't be nearer the real one than the gap without."], "caution": "Some of these results are doubtful; see the notes after them.", "structure": {"cell": {"a": 6.585}, "sites": [["Y", "4a", 0, 0, 0], ["Pt", "4c", 0.25, 0.25, 0.25], ["Sb", "4b", 0.5, 0.5, 0.5]], "relaxed_in": "r²SCAN", "starting_structure": "a measured one from the Crystallography Open Database"}, "values": {"formation_energy_with_its_atom_put_in_its_element_eV": 3.47, "the_same_with_no_atom_moved_eV": 4.67, "element_as": "rhombohedral Sb (space group R-3m)", "change_of_net_moment_muB": 1.0}, "ground_state": {"method": "r²SCAN", "program": "dft", "energy_above_hull_meV_per_atom": 0, "magnetic_order": "none"}, "notes_on_the_results": {"notes": ["The energy with no atom moved is rough, since it adds the gain by relaxing as found on the relaxation's coarser k-points.", "Relaxing moves the nearest atoms: 4 Pt by between 2.83 Å inwards and 0.13 Å outwards; 6 Y by 0.09 to 0.26 Å inwards. One Pt atom moves into the empty site and leaves its own, so the defect is an antisite beside a vacancy of Pt. The distances that shorten by 0.4 Å or more, to under 3.6 Å, are 3 Pt–Y from 5.46 to 3.18 Å and 3 Pt–Pt from 4.66 to 2.96 Å.", "The crystal's gap in r²SCAN is 0.46 eV, and the vacancy leaves 4.0 holes in the valence band or near it. Its filled levels lie in the valence band or near it, so any electrons that it frees lie that low, which doesn't rule out a deep donor. Electrons or holes crowd the band of so small a cell, and an estimate of that, 0.06 eV, has been taken off the energy.", "The final run's finer k-points raised the vacancy's energy by 0.09 eV, which is included. A learned potential (PET-OMat) gave DFT its first guess. It also pushed the atoms around this vacancy to look for other minima, and the lowest that it reached in that way led DFT to the form that counts. Such a search can miss a still lower one. Also relaxed: the same site from its first guess, 0.82 eV higher (its largest move is Pt's 0.17 Å and its highest filled level lies about 0.1 eV above the valence band).", "The remaining notes are on the crystal's structure and ground state.", "Without spin–orbit coupling, a narrow gap in r²SCAN of a compound of Sb, Te, Hg or Tl can be too wide as well as too narrow."]}, "run_times": {"this_property": ["The learned potential PET-OMat, relaxations of a supercell with a vacancy (59 atoms, 1 defect position): 33 s on 16 vCPUs (AMD EPYC).", "r²SCAN relaxation in a fixed cell, 5 runs (2×2×2 k-mesh): from 27 s (59 atoms, 4 steps) to 2.0 min (59 atoms, spin-polarised, 5 steps) on 16 vCPUs (AMD EPYC), summing to 5.0 min.", "r²SCAN single point, 6 runs (59 atoms, spin-polarised): from 33 s (2×2×2 k-mesh) to 3.4 min (3×3×3 k-mesh) on 16 vCPUs (AMD EPYC), summing to 8.0 min.", "r²SCAN single point, 2 runs (3 atoms): 6 s (160 k-points) and 7 s (540 k-points) on 4 vCPUs (AMD EPYC).", "Together these used 3.6 vCPU-hours.", "Its runs, timed or not, include those on the perfect crystal, but not any shared ones behind its element's energy."]}}